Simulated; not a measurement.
{"solid": "Ni2Si", "about": "A candidate conductor for atomic layer deposition. It was relaxed from a database's structure, with no shaking. No other forms were searched, so this needn't be the lowest or the usual one.", "method": "Plane-wave PAW DFT, with no Hubbard U or spin–orbit coupling. rev-vdW-DF2 made the structures, and the other functionals are single points on those. Each energy had a search for lower electronic states, and is extrapolated to no smearing. optB88-vdW is close kin to rev-vdW-DF2, so their agreement shows little, and RPBE has no dispersion, which leaves layered and molecular crystals strained or unbound. Every functional's thermal terms come from rev-vdW-DF2's harmonic phonons (by phonopy), at a fixed volume, with no electronic, magnetic or configurational entropy. Melting, sublimation and other changes of phase are ignored.", "lab_check": "Against 26 measured enthalpies of formation of silicides and aluminides, the mean absolute error was 0.032 eV an atom (5.9% of the mean size) in rev-vdW-DF2, 0.046 (8.6%) in r²SCAN+rVV10, 0.049 (9.1%) in optB88-vdW and 0.026 (4.8%) in RPBE. In rev-vdW-DF2, 226 differences between them of over 0.1 eV an atom (0.29 on average) were 15% off, and 100% had the right sign. So rev-vdW-DF2 met our pass mark (0.07 eV an atom and 15%, with differences under 50% off and 85% right in sign). Other solids weren't checked.", "formation_in_eV_an_atom": {"from": "solid Ni and solid Si", "static_energy": {"rev-vdW-DF2": -0.53, "r²SCAN+rVV10": -0.536, "optB88-vdW": -0.464, "RPBE": -0.517}, "agreement_on_that": "The methods agree on the sign, and range over 0.07 eV an atom, or 14% of their mean.", "enthalpy_at_298_K": {"rev-vdW-DF2": -0.531, "r²SCAN+rVV10": -0.538, "optB88-vdW": -0.466, "RPBE": -0.519}, "free_energy_at_200_°C": {"rev-vdW-DF2": -0.54, "r²SCAN+rVV10": -0.546, "optB88-vdW": -0.474, "RPBE": -0.527}, "free_energy_at_300_°C": {"rev-vdW-DF2": -0.541, "r²SCAN+rVV10": -0.548, "optB88-vdW": -0.476, "RPBE": -0.529}, "free_energy_at_400_°C": {"rev-vdW-DF2": -0.543, "r²SCAN+rVV10": -0.549, "optB88-vdW": -0.477, "RPBE": -0.53}}, "in_rev-vdW-DF2": {"space_group": "Pnma (62)", "volume_in_Å³_an_atom": 10.93, "shortest_distances_in_Å": {"Ni–Ni": 2.567, "Ni–Si": 2.299, "Si–Si": 3.153}, "structure": {"cell": {"a_Å": 5.016, "b_Å": 3.715, "c_Å": 7.04, "alpha": 90.0, "beta": 90.0, "gamma": 90.0}, "fractional_positions": "Si 0.7859 0.2500 0.1143; Si 0.2141 0.7500 0.8857; Si 0.2859 0.2500 0.3857; Si 0.7141 0.7500 0.6143; Ni 0.9598 0.2500 0.7965; Ni 0.0402 0.7500 0.2035; Ni 0.4598 0.2500 0.7035; Ni 0.5402 0.7500 0.2965; Ni 0.8310 0.2500 0.4393; Ni 0.1690 0.7500 0.5607; Ni 0.3310 0.2500 0.0607; Ni 0.6690 0.7500 0.9393"}, "phonons": {"atoms_in_the_supercell": 120, "highest_in_cm⁻¹_with_no_LO–TO_splitting": 396, "zero_point_energy_in_eV_an_atom": 0.043, "entropy_at_298_K_in_J/K_a_mole_of_formula_units": 79.2}}, "relaxed_in_each_other_functional": {"r²SCAN+rVV10": {"volume_changes_by_percent": -3.4}, "optB88-vdW": {"volume_changes_by_percent": 1.9}, "RPBE": {"volume_changes_by_percent": 3.5}}, "run_times": ["rev-vdW-DF2 relaxation of a crystal (12 atoms): 15 s on 16 vCPUs (AMD EPYC).", "rev-vdW-DF2 single point, with a search for lower electronic states (12 atoms): 28 s on 16 vCPUs (AMD EPYC).", "r²SCAN+rVV10 single point, with a search for lower electronic states (12 atoms): 42 s on 16 vCPUs (AMD EPYC).", "optB88-vdW single point, with a search for lower electronic states (12 atoms): 25 s on 16 vCPUs (AMD EPYC).", "RPBE single point, with a search for lower electronic states (12 atoms): 19 s on 16 vCPUs (AMD EPYC).", "rev-vdW-DF2 forces for phonopy's finite displacements, in the DFT code (120 atoms): 983 s on 16 vCPUs (AMD EPYC).", "r²SCAN+rVV10 relaxation of a crystal (12 atoms): 23 s on 16 vCPUs (AMD EPYC).", "optB88-vdW relaxation of a crystal (12 atoms): 20 s on 16 vCPUs (AMD EPYC).", "RPBE relaxation of a crystal (12 atoms): 15 s on 16 vCPUs (AMD EPYC)."]}